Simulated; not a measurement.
{"material": "amorphous SiO₂/largely crystalline HfO₂ with an oxide layer of 75% Dy and 25% Nb", "family": "dipole layers between amorphous silica and largely crystalline hafnia", "design": {"dopant": "Dy", "codopant": "Nb", "share": 25}, "added_cations_1e14_per_cm2": {"Dy": 5.44, "Nb": 1.81}, "method": "Learned potentials made this structure. NEP89 quenched the two films, and PET-MAD relaxed them, and then, with every mass set to 25 u, melted the middle of the stack at 5000 K, held it at 3200 K for 4.5 ps, cooled it to 1400 K in 9 ps and then to 100 K, and relaxed it. r²SCAN in our DFT code at 500 eV (PAW, Γ point, dipole correction) then relaxed it for up to 12 steps, towards 0.12 eV/Å. Atoms tagged 0 stayed where the potentials put them, and those tagged 2 moved as one body. The undoped stacks' and crystalline oxides' values were calculated beforehand in our DFT code, with the same PAW files. A threshold shift is the vacuum step of a blank, which is the same stack with a layer of HfO₂, less this stack's. The learned potential is poor for open 4f shells, so it melted Y in place of Dy, and only the DFT relaxation tells the two apart. There Dy is trivalent, with its 4f electrons held in the core, so their levels are left out of the gap.", "check_against_measurements": "This method missed its check: for six elements, differences between mean shifts were 0.32 V off, where 0.25 was allowed and predicting no change gives 0.44. That supports a large change's direction, and not its size. The other quantities are unchecked. Measured with Dy alone, in other stacks: about −0.25 V from a 1 nm cap, of which an unknown share reached the interface (Van Elshocht et al., Journal of Vacuum Science and Technology B 27, 209, 2009). No measured shift was compared for Nb.", "limits": "There is no silicon channel, gate metal or fixed charge, and the layer was put at the interface by hand. The potentials have no explicit long-range electrostatics. PET-MAD's energies favour large dipoles more than r²SCAN's do, so it probably exaggerates differences between layers. The slab's free faces can set its gap. The melt's height is fixed by an assumed volume for each oxide, which the added thickness mostly repeats.", "note": "This is one small glass. Its step scatters from glass to glass by 0.6 to 1.2 V, depending on the layer, so only the mean of many is a prediction. A state's shares are as our DFT code divides it among the atoms, and another division would give other shares.", "caution": "Some of these results are doubtful; see the notes after them.", "zero_of_the_shifts": "The blank only adds HfO₂ to HfO₂, which should shift nothing, yet its vacuum step lies 0.26 ± 0.05 V from that of the stack with no layer, for an unknown cause. So the zero of these shifts is unsure by about that much, and those from the blank were mostly more negative than the measured ones.", "threshold_shift_of_all_cells_V": {"mean": -0.32, "standard_error": 0.066, "cells": 128, "mean_from_the_stack_with_no_layer": -0.056}, "r2SCAN": {"vacuum_step_hafnia_less_silica_eV": -1.152, "slab_gap_eV": 4.117, "highest_filled_state_shares": {"O": 0.94, "Si": 0.01, "Hf": 0.04, "Dy": 0.0, "Nb": 0.0}, "lowest_empty_state_shares": {"O": 0.45, "Si": 0.03, "Hf": 0.01, "Dy": 0.35, "Nb": 0.15}, "threshold_shift_V": -0.398, "largest_force_left_eV_per_angstrom": 0.332, "dopants": {"Dy": {"effective_coordination_number": 4.75, "oxygen_bond_angstrom": 2.22, "share_of_its_oxygens_on_Si": 0.48, "share_of_its_oxygens_on_Hf": 0.4}, "Nb": {"effective_coordination_number": 3.81, "oxygen_bond_angstrom": 1.838, "share_of_its_oxygens_on_Si": 0.38, "share_of_its_oxygens_on_Hf": 0.12}}, "Si_O_Si_bridges": 40, "oxygens_on_one_Si": 16, "O_O_bonds": 0}, "structure_from_the_learned_potentials": {"cell_angstrom": [10.5, 10.5, 30.0], "elements": "O O Si O O O O O O O Si O O O Si Si O O Si Si O O Si Si O O Si O Si Si O Si Si Si Si Si O Si Si O Si O Si O O O O O Si O O O O O O Si O O O O O O O Si O O Si O O O O O Hf O O Hf O O O O O Hf Hf Hf O Hf O O O O Hf O O O Hf O O Hf Hf O O O O O O O Hf O O O Hf Hf Hf O O O O O O O O Hf O O O Hf Hf Hf O Hf O Hf O O Hf O O O O Hf Hf Hf O O O Dy O Dy O Dy O O O O O O O Nb Dy O Nb O O Dy Dy O", "tags": "0101110100101101000010010111110001110000000001010000111101111101111110002112122122111122222122111122112112122111211221212211211212222112112212211111111111111111111111", "positions_angstrom": [[8.918, 8.432, 8.678], [3.266, 0.051, 12.704], [9.775, 1.052, 7.444], [8.043, 10.203, 10.503], [9.606, 8.066, 11.154], [5.544, 0.559, 11.336], [4.837, 8.443, 8.276], [9.206, 6.437, 13.359], [6.283, 1.078, 8.892], [0.777, 1.049, 6.857], [6.582, 8.054, 12.234], [5.702, 6.305, 5.848], [0.421, 0.521, 11.399], [4.819, 6.495, 10.264], [7.134, 6.383, 6.72], [2.58, 10.329, 14.202], [3.78, 4.45, 5.593], [2.109, 9.531, 5.732], [1.842, 8.138, 6.574], [5.511, 2.351, 8.246], [7.689, 8.881, 13.023], [2.535, 3.349, 7.546], [4.111, 5.93, 6.244], [7.884, 3.764, 10.652], [6.579, 3.515, 8.024], [2.925, 8.893, 14.926], [0.465, 1.559, 10.208], [4.522, 4.579, 12.273], [6.89, 9.009, 17.396], [8.395, 8.62, 10.164], [4.159, 5.885, 7.867], [8.142, 3.76, 7.746], [2.794, 3.078, 9.116], [3.256, 2.194, 16.286], [1.13, 4.221, 11.237], [10.266, 6.945, 12.203], [8.94, 2.442, 7.145], [2.239, 0.499, 6.43], [9.228, 8.556, 7.088], [8.087, 7.658, 6.318], [5.133, 6.892, 8.711], [8.111, 5.044, 6.72], [3.501, 2.99, 6.282], [4.367, 2.756, 9.315], [4.866, 2.257, 6.772], [0.084, 3.076, 10.703], [2.849, 6.98, 5.925], [6.558, 4.652, 10.638], [3.508, 9.333, 8.606], [3.264, 0.193, 7.712], [6.653, 6.576, 8.262], [2.259, 8.384, 8.142], [7.039, 7.911, 10.625], [0.43, 5.715, 11.402], [1.735, 3.736, 12.633], [4.338, 9.973, 11.597], [0.204, 7.961, 6.63], [2.273, 4.305, 10.05], [7.559, 2.191, 10.838], [6.264, 6.484, 12.566], [5.069, 8.707, 12.261], [3.187, 1.165, 14.932], [8.663, 4.085, 9.256], [6.852, 0.834, 10.393], [3.569, 9.678, 10.194], [8.603, 4.08, 12.075], [5.475, 5.543, 11.447], [1.964, 1.757, 9.59], [3.481, 3.601, 15.501], [9.102, 10.183, 6.835], [2.8, 1.732, 5.5], [9.939, 0.973, 9.064], [10.355, 8.009, 24.074], [1.655, 7.891, 20.325], [8.616, 2.599, 20.604], [6.854, 2.762, 24.076], [3.505, 7.644, 18.575], [1.607, 4.055, 24.448], [3.354, 1.286, 22.687], [10.265, 7.502, 18.655], [10.353, 9.261, 22.49], [3.355, 2.76, 24.074], [4.986, 1.258, 19.061], [10.34, 8.921, 20.285], [10.341, 10.361, 18.87], [8.699, 6.154, 18.837], [8.605, 1.616, 24.5], [3.354, 6.537, 22.688], [6.856, 6.536, 22.688], [8.603, 9.305, 24.448], [8.605, 5.424, 22.976], [7.032, 4.644, 14.762], [10.356, 6.539, 22.684], [1.604, 1.614, 24.498], [1.611, 1.188, 19.2], [3.285, 2.336, 19.132], [3.311, 10.381, 18.816], [10.436, 3.812, 20.425], [3.355, 8.01, 24.075], [5.104, 1.614, 24.5], [0.198, 4.966, 18.681], [1.759, 6.892, 16.713], [10.354, 1.288, 22.688], [10.376, 2.395, 18.887], [8.532, 10.416, 20.772], [5.105, 6.864, 24.5], [5.011, 6.216, 19.098], [6.854, 9.26, 22.492], [10.354, 4.011, 22.494], [5.464, 8.959, 16.728], [6.945, 8.96, 20.421], [8.678, 1.209, 19.12], [6.856, 8.009, 24.075], [6.924, 10.173, 18.634], [5.151, 2.621, 20.606], [5.1, 4.055, 24.449], [8.601, 4.056, 24.45], [3.274, 5.123, 18.924], [6.855, 1.287, 22.688], [1.534, 2.586, 20.749], [8.607, 6.864, 24.5], [5.104, 0.174, 22.975], [8.729, 5.148, 20.663], [1.569, 5.172, 20.85], [3.354, 4.01, 22.49], [3.28, 3.802, 20.466], [6.861, 3.666, 20.424], [1.603, 0.175, 22.973], [5.249, 7.845, 20.369], [5.104, 5.425, 22.976], [5.104, 9.304, 24.448], [8.603, 0.175, 22.975], [6.854, 4.009, 22.492], [5.028, 5.13, 20.87], [3.422, 9.033, 20.272], [1.603, 9.305, 24.446], [7.23, 7.671, 18.292], [6.864, 2.313, 18.728], [3.355, 9.259, 22.491], [10.355, 2.76, 24.076], [1.646, 6.504, 18.809], [1.604, 5.425, 22.976], [1.603, 6.864, 24.5], [6.729, 5.066, 18.989], [8.986, 1.704, 16.946], [10.385, 3.516, 16.928], [6.62, 1.996, 15.479], [0.841, 8.2, 15.274], [5.146, 10.386, 20.745], [3.551, 3.134, 13.406], [0.655, 7.924, 13.131], [8.852, 0.99, 14.0], [8.554, 4.853, 17.266], [0.951, 10.264, 14.325], [8.001, 9.524, 16.311], [4.614, 1.869, 17.12], [8.575, 7.833, 20.519], [8.577, 4.701, 13.836], [3.974, 7.498, 16.372], [1.804, 2.059, 17.047], [8.003, 0.877, 15.579], [1.633, 10.368, 20.817], [9.88, 3.925, 14.827], [9.75, 9.973, 12.726], [6.449, 4.01, 16.803], [5.179, 5.849, 17.059]]}, "structure_after_r2SCAN": {"cell_angstrom": [10.5, 10.5, 30.0], "elements": "O O Si O O O O O O O Si O O O Si Si O O Si Si O O Si Si O O Si O Si Si O Si Si Si Si Si O Si Si O Si O Si O O O O O Si O O O O O O Si O O O O O O O Si O O Si O O O O O Hf O O Hf O O O O O Hf Hf Hf O Hf O O O O Hf O O O Hf O O Hf Hf O O O O O O O Hf O O O Hf Hf Hf O O O O O O O O Hf O O O Hf Hf Hf O Hf O Hf O O Hf O O O O Hf Hf Hf O O O Dy O Dy O Dy O O O O O O O Nb Dy O Nb O O Dy Dy O", "tags": "0101110100101101000010010111110001110000000001010000111101111101111110002112122122111122222122111122112112122111211221212211211212222112112212211111111111111111111111", "positions_angstrom": [[8.918, 8.432, 8.678], [3.232, 0.164, 12.597], [9.775, 1.052, 7.444], [8.065, 10.288, 10.51], [9.614, 8.198, 11.148], [5.552, 0.6, 11.332], [4.837, 8.443, 8.276], [9.798, 6.689, 13.426], [6.283, 1.078, 8.892], [0.777, 1.049, 6.857], [6.569, 8.113, 12.19], [5.702, 6.305, 5.848], [0.395, 0.621, 11.43], [4.798, 6.54, 10.261], [7.134, 6.383, 6.72], [2.53, 10.363, 14.069], [3.78, 4.45, 5.593], [2.109, 9.531, 5.732], [1.842, 8.138, 6.574], [5.511, 2.351, 8.246], [7.689, 8.891, 13.0], [2.535, 3.349, 7.546], [4.111, 5.93, 6.244], [7.861, 3.838, 10.652], [6.579, 3.515, 8.024], [3.005, 8.94, 14.697], [0.451, 1.6, 10.196], [4.485, 4.662, 12.283], [6.975, 9.412, 17.224], [8.396, 8.707, 10.151], [4.159, 5.885, 7.867], [8.142, 3.76, 7.746], [2.794, 3.078, 9.116], [3.259, 2.259, 16.138], [1.083, 4.327, 11.11], [10.564, 7.116, 11.972], [8.94, 2.442, 7.145], [2.239, 0.499, 6.43], [9.228, 8.556, 7.088], [8.087, 7.658, 6.318], [5.133, 6.892, 8.711], [8.111, 5.044, 6.72], [3.501, 2.99, 6.282], [4.367, 2.756, 9.315], [4.866, 2.257, 6.772], [0.078, 3.135, 10.623], [2.849, 6.98, 5.925], [6.491, 4.654, 10.596], [3.508, 9.333, 8.606], [3.264, 0.193, 7.712], [6.653, 6.576, 8.262], [2.259, 8.384, 8.142], [7.019, 8.022, 10.577], [0.381, 5.818, 11.073], [1.6, 4.001, 12.585], [4.334, 10.023, 11.568], [0.204, 7.961, 6.63], [2.303, 4.33, 10.013], [7.553, 2.263, 10.886], [6.306, 6.532, 12.478], [5.059, 8.763, 12.254], [3.059, 1.21, 14.818], [8.663, 4.085, 9.256], [6.858, 0.905, 10.406], [3.575, 9.702, 10.175], [8.612, 4.34, 12.004], [5.457, 5.581, 11.428], [1.966, 1.767, 9.603], [3.316, 3.664, 15.322], [9.102, 10.183, 6.835], [2.8, 1.732, 5.5], [9.939, 0.973, 9.064], [10.524, 8.364, 23.913], [1.832, 8.239, 20.2], [8.75, 2.974, 20.443], [7.023, 3.116, 23.915], [3.637, 7.964, 18.424], [1.776, 4.409, 24.287], [3.523, 1.641, 22.526], [10.474, 7.867, 18.545], [10.522, 9.615, 22.329], [3.523, 3.115, 23.913], [5.121, 1.587, 18.864], [10.52, 9.283, 20.141], [10.482, 10.737, 18.754], [8.896, 6.572, 18.71], [8.774, 1.97, 24.339], [3.523, 6.892, 22.527], [7.024, 6.891, 22.527], [8.772, 9.659, 24.287], [8.774, 5.778, 22.814], [7.311, 5.244, 14.676], [10.524, 6.893, 22.523], [1.772, 1.968, 24.337], [1.758, 1.525, 19.066], [3.442, 2.701, 18.92], [3.44, 10.71, 18.706], [10.596, 4.176, 20.279], [3.524, 8.365, 23.914], [5.273, 1.969, 24.339], [0.367, 5.308, 18.548], [1.898, 7.018, 16.55], [10.523, 1.642, 22.527], [10.523, 2.765, 18.758], [8.663, 10.797, 20.609], [5.274, 7.219, 24.339], [5.174, 6.56, 18.944], [7.022, 9.614, 22.331], [10.522, 4.366, 22.333], [5.523, 9.256, 16.637], [7.106, 9.348, 20.258], [8.826, 1.595, 18.964], [7.025, 8.364, 23.914], [7.007, 10.562, 18.475], [5.306, 2.97, 20.422], [5.269, 4.409, 24.288], [8.77, 4.411, 24.289], [3.457, 5.457, 18.781], [7.024, 1.642, 22.527], [1.708, 2.942, 20.593], [8.776, 7.218, 24.339], [5.273, 0.528, 22.814], [8.915, 5.527, 20.526], [1.74, 5.533, 20.686], [3.523, 4.365, 22.329], [3.455, 4.123, 20.302], [7.001, 4.035, 20.258], [1.772, 0.529, 22.812], [5.429, 8.203, 20.177], [5.273, 5.779, 22.815], [5.272, 9.659, 24.287], [8.772, 0.53, 22.814], [7.023, 4.364, 22.331], [5.222, 5.476, 20.704], [3.583, 9.365, 20.135], [1.771, 9.659, 24.285], [7.475, 8.098, 18.07], [6.998, 2.72, 18.528], [3.523, 9.613, 22.33], [10.523, 3.115, 23.915], [1.814, 6.822, 18.694], [1.772, 5.779, 22.815], [1.772, 7.218, 24.339], [6.95, 5.48, 18.839], [9.146, 2.121, 16.809], [10.641, 3.84, 16.811], [6.778, 2.561, 15.343], [1.002, 7.973, 14.823], [5.304, 10.745, 20.589], [3.39, 3.187, 13.262], [1.224, 7.99, 12.63], [8.848, 1.274, 13.789], [8.822, 5.318, 17.08], [0.901, 10.156, 14.219], [7.977, 10.047, 16.103], [4.639, 1.896, 16.889], [8.731, 8.207, 20.36], [8.8, 5.023, 13.743], [4.082, 7.764, 16.245], [1.848, 2.173, 16.969], [8.11, 1.374, 15.429], [1.778, 10.702, 20.681], [9.873, 3.963, 14.732], [9.664, 10.097, 12.726], [6.795, 4.49, 16.692], [5.355, 6.159, 16.923]]}, "notes_on_the_results": {"known_limit": "Where our DFT code holds a lanthanide's 4f shell in the core, it uses pslibrary's PAW files with an added f projector. That projector was set by agreement with VASP, so a repeat in VASP isn't wholly independent. "}, "run_times": ["melt and quench of 2 cells with the learned potential PET-MAD, 64 runs (166 atoms): 2,020 to 5,031 s each on 4 vCPUs (AMD EPYC, Intel Xeon).", "r²SCAN relaxation in our DFT code, 128 runs (166 atoms): 117 to 952 s each on 16 vCPUs (AMD EPYC, Intel Xeon).", "HSE06 single point in our DFT code, 4 runs (166 atoms): 514 to 1,185 s each on 16 vCPUs (AMD EPYC, Intel Xeon)."]}